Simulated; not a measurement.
{"formula": "Cr2CoNi", "space_group": "Pmmm", "property": "a calculation that gave no result", "of": {"calculation": "the spins' linear response", "settings": {"transition": "Néel", "functional": "r2SCAN"}}, "method": {"name": "the spins' linear response, for the crystal as relaxed in r²SCAN", "program": "dft"}, "notes": ["The remaining notes are on the crystal's structure and ground state.", "r²SCAN puts the magnetic metals Cr, Fe and Co too low in energy beside many of their compounds, so one that has been made can seem unstable, most of all where that element is among its competing phases.", "r²SCAN can give a metal moments that are too large, or that the real one lacks, and can choose the wrong order."], "structure": {"cell": {"a": 2.499, "b": 3.66, "c": 5.006}, "sites": [["Cr", "2q", 0, 0, 0.2465], ["Co", "1f", 0.5, 0.5, 0], ["Ni", "1h", 0.5, 0.5, 0.5]], "relaxed_in": "r²SCAN", "starting_structure": "a calculated one from the Alexandria database"}, "ground_state": {"method": "r²SCAN", "program": "dft", "energy_above_hull_meV_per_atom": 142, "magnetic_order": "antiferromagnetic"}, "notes_on_the_results": {"notes": ["The calculation in r²SCAN gave no ordering temperature. The response couldn't be completed, as happens where a moment dies on the finer mesh or the state is unstable, so there are no values."]}, "run_times": {"this_calculation": ["r²SCAN single point (8 atoms, 160 k-points, spin-polarised, light settings): 10 s on 4 vCPUs (Intel Xeon).", "r²SCAN single point with exchange couplings, stopped by an error (8 atoms, 1,024 k-points, spin-polarised): 9.8 min on 16 vCPUs (Intel Xeon).", "Together these used 2.6 vCPU-hours."]}}